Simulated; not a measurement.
{"formula": "Ba2Ag3ZnSb4", "space_group": "P-4m2", "property": "orbital make-up of the electronic states", "method": {"name": "r²SCAN+rVV10, with Löwdin's projections of the states", "program": "our DFT code", "known_error": "In our tests on 61 crystals, our DFT code and VASP agreed within 0.05 eV on a centre and 1 point on a share nine times in ten, but another choice of orbitals often changes a share by 10 to 60% of itself, and typically moves a centre by 0.1 eV, or by 0.3 for an early metal's d and 0.7 for a metal's p."}, "notes": ["Our DFT code projects the states on free atoms' orbitals, made orthogonal by Löwdin's method, and our own script averages over energy, so counts and shares are approximate.", "A shell's centre is the mean energy of the middle 80% of its filled states, over all its element's atoms, and its marks are the means around their 10% and 90% points. Its count includes its share of the bonds, so a formally empty shell has one too.", "In our tests against measurement (in arXiv:1505.05245 and arXiv:2007.11150), r²SCAN put the d states of Zn and Cd 1.6 to 3.2 eV too high.", "Energies are from the Fermi level, and states are counted down to −12 eV, or −17 for Ba 5p, Zn 3d, Sb 5s and Sb 5p. A shell may have gaps between its marks, so its centre is a mean and needn't be a level. Weight in a distant band can pull a mark far out, and the centre too.", "Densities of states are of both spins, and are converged to about 5%, except beside narrow peaks and in dips. Those at the Fermi level are averaged over about 0.1 eV, so beside a steep edge they take in its tail.", "The rest of the states lies in shells that aren't named, such as most elements' outer s, or in no orbital, as between the atoms. Most metals' empty p shells aren't projected on, so their neighbours' counts and shares take in part of that weight.", "The empty d shell of Ba is projected on for the shares, and not for the counts.", "The d shell of Ba is wide enough to take in part of the neighbours' states, so its weight at the Fermi level can be too high.", "These states are calculated without spin–orbit coupling, which would split Ba 5p and Sb 5p."], "values": {"filled_shells": {"Ba 5p": {"electrons_per_atom": 6.0, "centre_eV": -14.12, "lower_mark_eV": -14.2, "upper_mark_eV": -13.8}, "Ag 4d": {"electrons_per_atom": 9.8, "centre_eV": -5.22, "lower_mark_eV": -5.9, "upper_mark_eV": -4.0}, "Zn 3d": {"electrons_per_atom": 10.0, "centre_eV": -7.82, "lower_mark_eV": -7.9, "upper_mark_eV": -7.7}, "Sb 5s": {"electrons_per_atom": 1.8, "centre_eV": -9.53, "lower_mark_eV": -10.8, "upper_mark_eV": -4.2}, "Sb 5p": {"electrons_per_atom": 4.2, "centre_eV": -2.92, "lower_mark_eV": -6.0, "upper_mark_eV": -0.8}}, "states_at_the_fermi_level_per_eV_per_atom": 0.16, "mean_states_per_eV_per_atom_in_ranges_from_the_fermi_level": {"−1.5 to 0 eV": 0.36, "−0.3 to 0 eV": 0.17, "0 to 0.3 eV": 0.17, "0 to 1.5 eV": 0.26}, "shares_at_the_fermi_level_percent": {"Sb 5p": 57, "Ba 5d": 13, "Ag 4d": 7, "Sb 5s": 6, "the rest": 18}, "states_at_the_fermi_level_per_eV_per_atom_of_its_element": {"Ba 5d": 0.11, "Ag 4d": 0.035, "Zn 3d": 0.002, "Sb 5s": 0.023, "Sb 5p": 0.23}}, "structure": {"cell": {"a": 4.832, "c": 11.423}, "sites": [["Ba", "2g", 0, 0.5, 0.2464], ["Ag", "1a", 0, 0, 0], ["Ag", "2g", 0, 0.5, 0.6327], ["Zn", "1b", 0.5, 0.5, 0], ["Sb", "1c", 0.5, 0.5, 0.5], ["Sb", "1d", 0, 0, 0.5], ["Sb", "2g", 0, 0.5, 0.8713]], "relaxed_in": "r²SCAN+rVV10", "starting_structure": "a calculated one from the Alexandria database"}, "ground_state": {"method": "r²SCAN+rVV10", "program": "our DFT code", "energy_above_hull_meV_per_atom": 19, "magnetic_order": "none"}, "notes_on_the_results": {"notes": ["Within 1.5 eV of the Fermi level the density of states, per eV and atom and averaged over about 0.1 eV, is highest (0.68) at the upper end of that range. Within 1.5 eV of the Fermi level it is lowest (0.089) at +0.35 eV."]}, "run_times": {"this_property": ["Our DFT code, r²SCAN+rVV10 single point with density of states, 2 runs (10 atoms, 192 k-points, 1,176-point k-mesh for the density of states): 46 to 61 s each on 16 vCPUs (AMD EPYC).", "Of these, the runs added for the analysis of the shells (methods run: r²SCAN+rVV10) used 16 vCPU-minutes.", "Of these, the runs added for the analysis of the Fermi level (methods run: r²SCAN+rVV10) used 12 vCPU-minutes.", "A calculation may also rest on runs that weren't added for it."]}}